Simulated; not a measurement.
{"formula": "Ni31Si12", "space_group": "P321", "property": "relaxed structure and ground state", "method": {"name": "AM05", "program": "VASP 6.6.1", "in_general": "The crystal is relaxed with density functional theory in VASP, a plane-wave PAW code, using AM05, a GGA functional, with spin. DFT starts from a learned potential's guess (PET-MAD or PET-OMat) where that lies near the starting structure, and from the starting structure too where the guess goes far. A few collinear magnetic orders are tried wherever a moment survives, and the relaxation keeps the starting symmetry unless such an order lowers it. All this is at 0 K, for perfectly ordered crystals, without zero-point energy, spin–orbit coupling, a Hubbard U or long-range dispersion forces. VASP gives the energies, forces and stresses, and our own optimiser moves the atoms and the cell, with the stress corrected for the finite cutoff."}, "structure": {"cell": {"a": 6.589, "c": 12.108}, "sites": [["Ni", "1a", 0, 0, 0], ["Ni", "2c", 0, 0, 0.4025], ["Ni", "2d", "1/3", "2/3", 0.0665], ["Ni", "2d", "1/3", "2/3", 0.572], ["Ni", "6g", 0.0334, 0.3581, 0.1951], ["Ni", "6g", 0.0366, 0.7019, 0.6977], ["Ni", "6g", 0.058, 0.692, 0.9031], ["Ni", "6g", 0.0752, 0.4088, 0.4041], ["Si", "2c", 0, 0, 0.2061], ["Si", "2d", "1/3", "2/3", 0.2744], ["Si", "2d", "1/3", "2/3", 0.7765], ["Si", "3e", 0.3506, 0, 0], ["Si", "3f", 0.682, 0, 0.5]], "relaxed_in": "AM05", "starting_structure": "a measured one from the Crystallography Open Database", "before_relaxation": {"space_group": "P321", "cell": {"a": 6.671, "c": 12.288}, "sites": [["Ni", "1a", 0, 0, 0], ["Ni", "2c", 0, 0, 0.4049], ["Ni", "2d", "1/3", "2/3", 0.0667], ["Ni", "2d", "1/3", "2/3", 0.5717], ["Ni", "6g", 0.034, 0.358, 0.1935], ["Ni", "6g", 0.038, 0.702, 0.6983], ["Ni", "6g", 0.064, 0.691, 0.9046], ["Ni", "6g", 0.079, 0.413, 0.4036], ["Si", "2c", 0, 0, 0.213], ["Si", "2d", "1/3", "2/3", 0.274], ["Si", "2d", "1/3", "2/3", 0.775], ["Si", "3e", 0.349, 0, 0], ["Si", "3f", 0.682, 0, 0.5]]}}, "values": {"volume_Å3_per_atom": 10.59, "density_g_per_cm3": 7.87, "formation_energy_eV_per_atom": -0.583, "band_gap_eV": 0.0, "magnetic_order": "none"}, "measured": ["Measured at an unlisted temperature: a = 6.671 Å and c = 12.288 Å (Frank and Schubert, Acta Crystallographica B 27, 916, 1971; COD 2106046). The relaxed volume is 3.9% smaller. In the measured cell, the relaxed fractional coordinates put every atom within 0.09 Å of its measured place."], "notes_on_the_results": {"notes": ["Relaxed Ni₃₁Si₁₂: space group P321, 43 atoms in the primitive cell, 10.59 Å³ per atom, 7.87 g/cm³", "Neighbours: Ni1 has 5 Si (3 at 2.31 and 2 at 2.50 Å) and 6 Ni at 2.53 Å. Ni2 has 7 Ni (1 at 2.36, 3 at 2.42 and 3 at 2.48 Å) and 4 Si (1 at 2.38 and 3 at 2.41 Å). Ni3 has 4 Si (3 at 2.29 and 1 at 2.52 Å) and 9 Ni (3 at 2.50, 3 at 2.54 and 3 at 2.74 Å). Ni4 has 4 Si (3 at 2.41 and 1 at 2.48 Å) and 9 Ni (3 at 2.50, 3 at 2.58 and 3 at 2.65 Å). Ni5 has 4 Si at 2.22 to 2.37 Å and 8 Ni at 2.44 to 2.66 Å [anticuboctahedron]. Ni6 has 4 Si (1 at 2.29, 2 at 2.40 and 1 at 2.46 Å) and 9 Ni at 2.42 to 2.75 Å. Ni7 has 5 Si at 2.30 to 2.82 Å and 8 Ni at 2.44 to 2.74 Å. Ni8 has 3 Si (1 at 2.29, 1 at 2.31 and 1 at 2.39 Å) and 8 Ni at 2.48 to 2.75 Å. Si1 has 11 Ni at 2.26 to 2.61 Å. Si2 has 10 Ni at 2.22 to 2.52 Å. Si3 and Si5 have 10 Ni at 2.29 to 2.48 Å. Si4 has 11 Ni (9 at 2.29 to 2.39 and 2 at 2.82 Å). The shortest Si–Si distance is 3.40 Å.", "Formation energy: −0.583 eV per atom, from ferromagnetic fcc Ni (space group Fm-3m) and Si (space group Fd-3m).", "Magnetism: no moments. No lower state came from starting with parallel spins.", "Band gap (AM05): none, so it is a metal. The density of states at the Fermi level, averaged over about 0.1 eV, is 0.60 per eV per atom."]}, "run_times": {"this_calculation": ["The learned potential PET-OMat, first guess at the structure, which DFT may not use (43 atoms): 7 s on 4 vCPUs (AMD EPYC).", "VASP, AM05 single point, 4 runs (43 atoms): from 12 min (18 k-points, spin-polarised, light settings) to 19 min (75 k-points, light settings) on 32 vCPUs (AMD EPYC), summing to 63 min.", "The learned potential PET-OMat, finite-difference Hessian to precondition DFT's relaxation (43 atoms): 13 s on 4 vCPUs (AMD EPYC).", "VASP, AM05 relaxation (43 atoms, 75 k-points, 5 steps): 30 min on 32 vCPUs (AMD EPYC).", "VASP, AM05 single point with band energies (43 atoms, 144 k-points, bands at 38 k-points): 27 min on 32 vCPUs (AMD EPYC).", "Together these used 65 vCPU-hours."]}}